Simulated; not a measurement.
{"formula": "Bi2O2(SeO4)", "space_group": "Ccce", "property": "surface energy and band edges", "of": {"face": "(1 1 0)", "termination": "O, with Bi at 0.30 Å beneath it as cut"}, "method": {"name": "r²SCAN on a slab, with HSE06 for the band edges that are marked so", "program": "dft", "known_error": "In our tests on ten faces, ionisation energies were on average 0.4 eV off in HSE06 and 0.8 in r²SCAN, and up to 1.1 and 1.7 too low (MgO), and seven faces' affinities 0.3 and 0.4 eV off on average, and up to 0.9 and 1.2; the surface energy is untested."}, "notes": ["The cut breaks 17.1 Bi–O (2.32 to 2.66 Å) bonds per nm², for the two new faces together.", "The slab is bare and stoichiometric. A learned potential (PET-OMat) chose its cut and starting positions, from which r²SCAN relaxed it, with its middle held. A reconstruction may have been missed.", "The remaining notes are on the crystal's structure and ground state.", "With spin–orbit coupling a gap in r²SCAN is usually too narrow, so it needn't be nearer the real one than the gap without."], "structure": {"origin_choice": 2, "cell": {"a": 5.727, "b": 15.221, "c": 5.746}, "sites": [["Bi", "8f", 0, 0.5788, 0.25], ["Se", "4a", 0, 0.25, 0.25], ["O", "8h", 0.25, 0, 0.0116], ["O", "16i", 0.1569, 0.1803, 0.4063]], "relaxed_in": "r²SCAN", "starting_structure": "a guess, made by putting other elements into another crystal's structure, and relaxing or resizing it with learned potentials", "slab": {"atoms": 54, "thickness_A": 16.1, "surface_cell": {"a": 5.75, "b": 8.13, "gamma": 90.0}}}, "values": {"surface_energy_J_per_m2": 0.26, "ionisation_energy_eV": 6.83, "electron_affinity_eV": 4.09, "ionisation_energy_hse06_eV": 7.36, "electron_affinity_hse06_eV": 3.83, "gap_at_face_eV": 2.74, "tensile_surface_stress_averaged_over_directions_N_per_m": -0.1, "outer_atoms_move_out_from_slab_middle_A": {"O": -0.06}}, "ground_state": {"method": "r²SCAN", "program": "dft", "energy_above_hull_meV_per_atom": 9, "magnetic_order": "none"}, "notes_on_the_results": {"notes": ["The values leave out spin–orbit coupling, which takes the crystal's gap from 2.74 to 2.26 eV, and can move both band edges.", "The remaining notes are on the crystal's structure and ground state.", "Without spin–orbit coupling, a wide gap in r²SCAN of an oxide of Bi is typically within about 10% of the measured edge of absorption."]}, "run_times": {"this_property": ["The learned potential PET-OMat, first guess at the structure, which DFT may not use (18 atoms): 12 s on 4 vCPUs (AMD EPYC).", "The learned potential PET-OMat, screening and relaxations of candidate slabs, 3 runs (at most 128 atoms): from 2.2 min (1 face) to 12 min (13 faces) on 16 vCPUs, summing to 18 min.", "r²SCAN relaxation in a fixed cell, 6 runs (cell with vacuum): from 33 s (54 atoms, 6 k-points, 8 steps) to 1.8 min (90 atoms, 4 k-points, 9 steps) on 16 vCPUs (Intel Xeon), summing to 5.5 min.", "r²SCAN single point, 8 runs (cell with vacuum): from 20 s (36 atoms, 12 k-points) to 2.6 min (108 atoms, 8 k-points) on 16 vCPUs (Intel Xeon), summing to 7.0 min.", "r²SCAN single point, 4 runs: from 20 s (18 atoms, 60 k-points) to 33 s (36 atoms, 6 k-points, cell with vacuum) on 4 vCPUs (Intel Xeon), summing to 1.8 min.", "r²SCAN single point with band energies, 3 runs (cell with vacuum): from 57 s (54 atoms, 12 k-points, bands at 29 k-points) to 5.5 min (108 atoms, 8 k-points, bands at 18 k-points) on 16 vCPUs (Intel Xeon), summing to 8.4 min.", "r²SCAN single point with band energies (18 atoms, 36 k-points, bands at 1 k-point): 10 s on 4 vCPUs (Intel Xeon).", "HSE06 single point with band energies (18 atoms, 36 k-points, bands at 3 k-points): 31 s on 16 vCPUs (Intel Xeon).", "HSE06 single point, 3 runs (cell with vacuum): from 89 s (54 atoms, 4 k-points) to 4.3 min (72 atoms, 3 k-points) on 16 vCPUs (Intel Xeon), summing to 7.6 min.", "Together these used 13 vCPU-hours.", "These runs were for 3 cuts of its faces together."]}}